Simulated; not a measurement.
{"formula": "LiScPu2O8", "space_group": "Cmmm", "property": "effective masses", "method": {"name": "r²SCAN without spin–orbit coupling or phonons, as the bare bands' conductivity masses, averaged over each edge's carriers at 300 K", "program": "The DFT code and BoltzTraP2 26.3.1", "known_error": "We have no test on magnets or on f bands, whose masses depend strongly on the functional."}, "notes": ["A carrier's mass is the harmonic mean over directions.", "The distance to the next band is the least at one k-point, among the states within 0.1 eV of the edge.", "The moments are held in their order, which a real crystal may have lost at 300 K. Another order, even of nearly the same energy, can halve or double a heavy mass.", "Values are capped at 50 mₑ. A heavier mass is only rough, and the interpolation's noise can make it far too light.", "In reality an actinide's 5f bands are much changed by spin–orbit coupling and by correlation, which are left out, so the figures for any edge that is made of them are only a rough guide.", "The remaining notes are on the crystal's structure and ground state.", "A partly filled 5f shell has several states in r²SCAN, and a calculation can end in one that is up to 0.1 eV per atom above the lowest, with another gap and another ranking of the magnetic orders.", "r²SCAN puts the filled 5f levels of plutonium too high and the empty ones too low, so the real gap may be much wider than r²SCAN's, as it was by 1.5 to 2 eV in our tests of three dioxides.", "r²SCAN can choose the wrong magnetic order, or give one to a crystal that really has none."], "caution": "Some of these results are doubtful; see the notes after them.", "values": {"electron_mass_mₑ": 2.8, "electron_masses_by_direction_mₑ": {"along c": 0.96, "along b": "over 50", "along a": "over 50"}, "electron_density_of_states_mass_mₑ": 8.3, "effective_density_of_conduction_states_at_300_K_per_cm3": 6e+20, "distance_to_the_next_conduction_band_of_its_spin_eV": 0.11, "hole_mass_mₑ": 3.0, "hole_masses_by_direction_mₑ": {"along c": 1.0, "along a": "over 50", "along b": "over 50"}, "hole_density_of_states_mass_mₑ": 10, "effective_density_of_valence_states_at_300_K_per_cm3": 8.4e+20, "distance_to_the_next_valence_band_of_its_spin_eV": 0.02}, "structure": {"cell": {"a": 6.534, "b": 6.748, "c": 6.869}, "sites": [["Li", "2a", 0, 0, 0], ["Sc", "2d", 0, 0, 0.5], ["Pu", "4l", 0, 0.5, 0.2457], ["O", "4i", 0, 0.3112, 0], ["O", "4j", 0, 0.3033, 0.5], ["O", "8o", 0.2082, 0, 0.2562]], "relaxed_in": "r²SCAN", "starting_structure": "a calculated one from the Alexandria database"}, "ground_state": {"method": "r²SCAN", "program": "dft", "energy_above_hull_meV_per_atom": 66, "magnetic_order": "antiferromagnetic"}, "notes_on_the_results": {"notes": ["Electrons: 0.96 mₑ along c, 120 along b and 140 along a, with a harmonic mean of 2.82. Their density-of-states mass, with all bands and valleys, is 8.30 mₑ. At the edge's own wavevector, the next band of its spin lies 0.15 eV higher. Among the states within 0.1 eV of the edge, that vertical distance falls to about 0.11 eV.", "Holes: 1.03 mₑ along c, 71 along a and 73 along b, with a harmonic mean of 2.99. Their density-of-states mass, with all bands and valleys, is 10.4 mₑ. At the edge's own wavevector, the next band of its spin lies 0.20 eV lower. Among the states within 0.1 eV of the edge, that vertical distance falls to about 0.02 eV.", "The gap of these bands, 0.62 eV, is well under HSE06's, 2.33, so their edges may be other states than the real ones, or have other shapes.", "The magnetic cell is twice as large as the crystal's primitive cell. That folds the bands, so the next band can be the same one, brought from another wavevector.", "The remaining notes are on the crystal's structure and ground state.", "The ground state's moments on plutonium are the spins alone, without the orbital moments that spin–orbit coupling brings. The real moments on plutonium, and their order, may be quite different, or they may vanish.", "In its magnetic order, a distortion strains the crystal by up to 0.7% and shifts atoms by up to 0.04 Å, which is averaged out in the structure that is given."]}, "run_times": {"this_property": ["r²SCAN single point with band energies, 7 runs (24 atoms, 120 k-points, spin-polarised): from 27 s (bands at 1 k-point) to 2.6 min (bands at 320 k-points) on 16 vCPUs (Intel Xeon), summing to 10 min.", "BoltzTraP2, band interpolation and Boltzmann transport (24 atoms, 10 bands, 612 irreducible k-points): 30 s on 4 vCPUs (Intel Xeon).", "Together these used 2.8 vCPU-hours."]}}